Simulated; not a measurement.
{"formula": "SrV2As2", "space_group": "I4/mmm", "property": "Bader charges", "method": {"name": "r²SCAN, with Bader's analysis of the density", "program": "our DFT code", "known_error": "In our tests on over 100 crystals, our DFT code's and VASP's mean charges of an element differed by 0.01 e in the median, and by about 0.3 e at most, in perchlorates, where our DFT code's match a calculation with all the electrons."}, "notes": ["A Bader charge is not an oxidation state: in a salt it's usually smaller, and in an alloy it also counts how the atoms share the space.", "Our own script averages the atoms' charges, and gives any maximum of the density on a bond between two like atoms of a non-metal or metalloid to those atoms.", "Electrons between the atoms, as in an electride, count as an atom's unless the density has a maximum there."], "caution": "The crystal's structure or ground state is in some doubt; see the notes after the results.", "values": {"mean_charges_e": {"Sr": 1.44, "V": 0.88, "As": -1.6}, "mean_basin_volumes_Å3": {"Sr": 19.2, "V": 12.9, "As": 29.1}}, "structure": {"cell": {"a": 3.933, "c": 13.322}, "sites": [["Sr", "2a", 0, 0, 0], ["V", "4d", 0, 0.5, 0.25], ["As", "4e", 0, 0, 0.368]], "relaxed_in": "r²SCAN", "starting_structure": "a calculated one from the Alexandria database"}, "ground_state": {"method": "r²SCAN", "program": "our DFT code", "energy_above_hull_meV_per_atom": 21, "magnetic_order": "antiferromagnetic"}, "notes_on_the_results": {"notes": ["The remaining notes are on the crystal's structure and ground state.", "Only some starts reach its moments, and DFT often gives such a metal moments that the real one lacks, so this one's may not be real."]}, "run_times": {"this_property": ["Our DFT code, r²SCAN single point with Bader charges (10 atoms, 512 k-points, spin-polarised): 18 s on 16 vCPUs (AMD EPYC)."]}}